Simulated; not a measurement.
{"formula": "YFe4P12", "space_group": "Im-3", "property": "surface energy and work function", "of": {"face": "(1 0 0)", "terminations": ["4 P, with 4 Fe at 0.78 Å beneath it as cut", "YP4, with 4 P at 1.15 Å beneath it as cut"]}, "method": {"name": "r²SCAN on a slab", "program": "dft", "known_error": "In our r²SCAN tests, work functions were 0.2 eV too low on average and up to 0.7 (37 faces of 16 crystals), and five elements' mean surface energies within 21% of measurement; compounds' are untested."}, "notes": ["The slab has no spin, so any moment that Fe would take up at the face is left out.", "The surface stress is rough: in our test on one face of a metal, it went from 0.8 to 1.9 N/m with the mesh and the thickness.", "The slab's two sides differ, so its energy and stress are their means, and any pair of numbers is in the order of the terminations.", "The slab is bare and stoichiometric. A learned potential (PET-OMat) chose its cut and starting positions, from which r²SCAN relaxed it, with its middle held. A reconstruction may have been missed, and no other thickness was tried.", "The remaining notes are on the crystal's structure and ground state.", "r²SCAN puts the magnetic metals Cr, Fe and Co too low in energy beside many of their compounds, so one that has been made can seem unstable, most of all where that element is among its competing phases."], "values": {"mean_surface_energy_J_per_m2": 1.42, "work_function_eV": [4.9, 4.54], "mean_tensile_surface_stress_averaged_over_directions_N_per_m": 0.0, "outer_atoms_move_out_from_slab_middle_A": [{"P": -0.2}, {"Y": -0.25, "P": 0.03}]}, "structure": {"cell": {"a": 7.757}, "sites": [["Y", "2a", 0, 0, 0], ["Fe", "8c", 0.25, 0.25, 0.25], ["P", "24g", 0, 0.1499, 0.3521]], "relaxed_in": "r²SCAN", "starting_structure": "a calculated one from the Materials Cloud three-dimensional crystals database, as copied in the data set Massive Atomic Diversity", "slab": {"atoms": 51, "thickness_A": 11.6, "surface_cell": {"a": 7.76, "b": 7.76, "gamma": 90.0}}}, "ground_state": {"method": "r²SCAN", "program": "dft", "energy_above_hull_meV_per_atom": 31, "magnetic_order": "none"}, "notes_on_the_results": {"notes": ["The cut breaks 6.6 Fe–P (2.23 Å), 6.6 P–P (2.29 to 2.33 Å) and 6.6 Y–P (2.97 Å) bonds per nm², for the two new faces together."]}, "run_times": {"this_property": ["The learned potential PET-OMat, first guess at the structure, which DFT may not use (17 atoms): 9 s on 4 vCPUs (AMD EPYC).", "The learned potential PET-OMat, screening and relaxations of candidate slabs, 4 runs: from 65 s to 3.2 min (both of those: at most 112 atoms, 1 face) on 16 vCPUs, summing to 10 min.", "r²SCAN relaxation in a fixed cell, 4 runs (cell with vacuum): from 42 s (51 atoms, 25 k-points, 6 steps) to 4.8 min (68 atoms, 24 k-points, 11 steps) on 16 vCPUs (AMD EPYC), summing to 10 min.", "r²SCAN single point, 7 runs: from 40 s (17 atoms, 833 k-points) to 3.4 min (68 atoms, 45 k-points, cell with vacuum) on 16 vCPUs (AMD EPYC), summing to 11 min.", "Together these used 8.4 vCPU-hours.", "These runs were for 4 cuts of its faces together."]}}